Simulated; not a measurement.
{"formula": "LiCaAs", "space_group": "Pnma", "property": "quasiparticle band gap", "method": {"name": "G₀W₀ from r²SCAN, without phonons or spin–orbit coupling, but for the values that name the coupling", "program": "dft", "known_error": "In our tests on 44 semiconductors without heavy atoms, none an oxide, G₀W₀ from r²SCAN missed the measured band gap by 0.15 eV on average, and was more often too wide."}, "notes": ["For the gap with spin–orbit coupling, each band edge is moved as the coupling moves it in r²SCAN.", "The DFT code gives the quasiparticle levels, and our own scripts extrapolate them in plane waves and k-points and interpolate them onto a denser mesh of k-points.", "Coordinates of k are in the reciprocal axes of the conventional cell."], "caution": "Some of these results are doubtful; see the notes after them.", "values": {"band_gap_eV": 2.4, "gap_type": "indirect, but nearly direct", "valence_top_at": "Γ", "conduction_bottom_at": "zone-boundary point k = (0, 0.5, 0.5)", "least_direct_gap_eV": 2.42, "least_direct_gap_at": "Γ", "numerical_error_eV": 0.06, "quasiparticle_weight_at_valence_top": 0.77, "quasiparticle_weight_at_conduction_bottom": 0.77, "gap_between_the_same_states_in_r²SCAN_eV": 1.57, "gap_between_the_same_states_with_bare_exchange_eV": 7.3, "band_gap_with_spin_orbit_eV": 2.34, "least_direct_gap_with_spin_orbit_eV": 2.36}, "structure": {"cell": {"a": 7.225, "b": 4.301, "c": 7.905}, "sites": [["Li", "4c", 0.1468, 0.25, 0.0679], ["Ca", "4c", 0.0153, 0.25, 0.6968], ["As", "4c", 0.268, 0.25, 0.3966]], "relaxed_in": "r²SCAN", "starting_structure": "a calculated one from the Materials Project"}, "ground_state": {"method": "r²SCAN", "program": "dft", "energy_above_hull_meV_per_atom": 0, "band_gap_eV": 1.55, "magnetic_order": "none"}, "notes_on_the_results": {"notes": ["Other k-points, in another valley or along a flat band, lie so near an edge in energy that whether the gap is direct is too close to tell. Taken at face value, the conduction band is 0.02 eV higher at Γ than at the zone-boundary point k = (0, 0.5, 0.5).", "In r²SCAN the conduction-band bottom is at Γ, where G₀W₀'s band is too near its own bottom to tell which is lower.", "On 32 k-points, with the screening and the empty bands cut off at 100 eV, G₀W₀'s gap is an unconverged 2.29 eV. Extrapolating the mesh, from 12 and 32 points, changes that by +0.02 eV. Extrapolating the basis, by runs with harder PAW files and cutoffs of up to 260 eV on a coarser mesh, and by a remainder that is fitted to higher cutoffs in small cells, changes it by +0.09 eV. The numerical error is about ±0.06 eV, mostly from the basis."]}, "run_times": {"this_property": ["G₀W₀@r²SCAN quasiparticle energies with their ground state, 4 runs (12 atoms): from 9 s (2 k-points, 614 bands, 100 eV screening cutoff) to 36 s (12 k-points, 614 bands, 100 eV screening cutoff) on 4 vCPUs (Intel Xeon), summing to 89 s.", "G₀W₀@r²SCAN quasiparticle energies with their ground state, 2 runs (12 atoms): 15 s (32 k-points, 614 bands, 100 eV screening cutoff) and 25 s (2 k-points, 2,394 bands, 260 eV screening cutoff) on 16 vCPUs.", "r²SCAN single point with band energies (12 atoms, 54 k-points, bands at 10 k-points): 9 s on 4 vCPUs (Intel Xeon 6975P-C).", "r²SCAN+SOC single point with band energies (12 atoms, 54 k-points, with a search for the band edges over many further k-points): 3 s on one H100 GPU.", "Together these used 17 vCPU-minutes and 3 s of an H100."]}}